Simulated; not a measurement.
{"formula": "Ca2AlSbO6", "space_group": "P2_1/c", "property": "Bader charges", "method": {"name": "r²SCAN, with Bader's analysis of the density", "program": "our DFT code", "known_error": "In our tests on over 100 crystals, our DFT code's and VASP's mean charges of an element differed by 0.01 e in the median, and by about 0.3 e at most, in perchlorates, where our DFT code's match a calculation with all the electrons."}, "notes": ["A Bader charge is not an oxidation state: in a salt it's usually smaller, and in an alloy it also counts how the atoms share the space.", "Our own script averages the atoms' charges, and gives any maximum of the density on a bond between two like atoms of a non-metal or metalloid to those atoms.", "The values leave out spin–orbit coupling.", "The remaining notes are on the crystal's structure and ground state.", "The gap in r²SCAN is typically 20 to 30% too narrow, by our tests."], "values": {"mean_charges_e": {"Ca": 1.6, "Al": 2.6, "Sb": 3.08, "O": -1.48}, "mean_basin_volumes_Å3": {"Ca": 11.1, "Al": 3.2, "Sb": 8.5, "O": 12.7}}, "structure": {"cell": {"a": 5.354, "b": 5.417, "c": 9.285, "beta": 125.07}, "sites": [["Ca", "4e", 0.2407, 0.0394, 0.7493], ["Al", "2a", 0, 0, 0], ["Sb", "2d", 0.5, 0, 0.5], ["O", "4e", 0.1662, 0.2148, 0.4601], ["O", "4e", 0.2464, 0.7075, 0.4603], ["O", "4e", 0.322, 0.0185, 0.2457]], "relaxed_in": "r²SCAN", "starting_structure": "a calculated one from the Alexandria database"}, "ground_state": {"method": "r²SCAN", "program": "our DFT code", "energy_above_hull_meV_per_atom": 0, "magnetic_order": "none"}, "run_times": {"this_property": ["Our DFT code, r²SCAN single point with Bader charges (20 atoms, 200 k-points): 13 s on 16 vCPUs (AMD EPYC)."]}}